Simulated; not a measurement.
{"formula": "Nb9O21(AsO4)", "space_group": "C2", "property": "effective masses", "method": {"name": "r²SCAN without spin–orbit coupling or phonons, as the bare bands' conductivity masses, averaged over each edge's carriers at 300 K", "program": "The DFT code and BoltzTraP2 26.3.1", "known_error": "We have no test on bands as narrow as its holes', whose masses depend strongly on the functional, and whose real carriers often hop as small polarons, while in our tests the electrons' masses of 12 semiconductors were 8% off HSE06's."}, "notes": ["A carrier's mass is the harmonic mean over directions.", "The distance to the next band is the least at one k-point, among the states within 0.1 eV of the edge.", "Coordinates of k are in the reciprocal axes of the conventional cell.", "The remaining notes are on the crystal's structure and ground state.", "The gap in r²SCAN is typically 20 to 30% too narrow, by our tests."], "values": {"electron_mass_mₑ": 1.3, "electron_masses_by_direction_mₑ": {"along b": 2.4, "across that direction": 1.1}, "electron_density_of_states_mass_mₑ": 2.1, "effective_density_of_conduction_states_at_300_K_per_cm3": 7.8e+19, "conduction_bottom_at": "near k = (1, 0.26, −1)", "distance_to_the_next_conduction_band_eV": 0.3, "hole_mass_mₑ": 6.2, "hole_masses_by_direction_mₑ": {"along b": 3.5, "at 3° from c": 10, "at 3° from the normal to the bc plane": 11}, "hole_density_of_states_mass_mₑ": 5.9, "effective_density_of_valence_states_at_300_K_per_cm3": 3.6e+20, "valence_top_at": "near k = (0, 0.5, 0.49)", "distance_to_the_next_valence_band_eV": 0.0}, "structure": {"cell": {"a": 22.256, "b": 3.829, "c": 15.737, "beta": 135}, "sites": [["Nb", "2a", 0, 0, 0], ["Nb", "4c", 0.1069, 0.9618, 0.3251], ["Nb", "4c", 0.1155, 0.9668, 0.7892], ["Nb", "4c", 0.1737, 0.4522, 0.5582], ["Nb", "4c", 0.2182, 0.9569, 0.1114], ["As", "2b", 0, 0.7094, 0.5], ["O", "2a", 0, 0.4712, 0], ["O", "4c", 0.0115, 0.9663, 0.7307], ["O", "4c", 0.0517, 0.4734, 0.4777], ["O", "4c", 0.0512, 0.9633, 0.1675], ["O", "4c", 0.074, 0.9454, 0.6257], ["O", "4c", 0.1123, 0.4642, 0.3634], ["O", "4c", 0.1163, 0.9632, 0.0651], ["O", "4c", 0.1467, 0.4548, 0.8044], ["O", "4c", 0.1577, 0.9642, 0.5109], ["O", "4c", 0.1757, 0.9472, 0.9579], ["O", "4c", 0.2178, 0.9713, 0.3935], ["O", "4c", 0.2192, 0.4524, 0.7077], ["O", "4c", 0.249, 0.9549, 0.8613]], "relaxed_in": "r²SCAN", "starting_structure": "a calculated one from the Materials Project"}, "ground_state": {"method": "r²SCAN", "program": "dft", "energy_above_hull_meV_per_atom": 0, "magnetic_order": "none"}, "run_times": {"this_property": ["r²SCAN single point with band energies, 5 runs (35 atoms, 24 k-points): from 23 s (bands at 40 k-points) to 2.8 min (bands at 320 k-points) on 16 vCPUs (AMD EPYC), summing to 9.2 min.", "r²SCAN single point with band energies (35 atoms, 24 k-points, bands at 2 k-points): 28 s on 4 vCPUs (AMD EPYC).", "BoltzTraP2, band interpolation and Boltzmann transport (35 atoms, 12 bands, 528 irreducible k-points): 4 s on 4 vCPUs (AMD EPYC).", "Together these used 2.5 vCPU-hours."]}}